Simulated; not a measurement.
{"material": "amorphous MgSiO₃ on 4H-SiC", "family": "amorphous insulators on GaN and silicon carbide", "design": {"channel": "4H-SiC", "host": "Si", "guest": "Mg", "share": 0.5, "nitrogen": 0}, "what": "one cell of amorphous MgSiO₃", "formula": "Mg24O72Si24", "method": "Quenched from the melt with the learned potential PET-MAD, which also gave the vibrations, and relaxed with its cell in r²SCAN (our DFT code). The gap with vibrations is from one snapshot, so its difference from the gap at rest is noisy. A gap is at Γ. It passes over one filled level for every 20 anions, and up to as many empty ones that are spread over fewer than ten atoms. The optical permittivity is from r²SCAN in VASP.", "check_against_measurements": {"summary": "Barriers for holes were compared with 18 photoemission values from three groups, mostly of simple oxides on GaN. A change of insulator within one group's values was 0.63 eV off, against 1.03 eV for predicting no change, but among the metal oxides alone it was hardly better than predicting no change. Barriers for electrons failed the same check (1.6 eV off, no better than no change), and oxynitrides, the interface's own dipole and the other properties are unchecked.", "properties": {"barrier for holes": {"bar": "missed, with an error in a change of 0.63 eV, where 0.5 was allowed and predicting no change gives 1.03", "least_change_taken_as_resolved": "0.65 eV"}}, "failed": {"barrier for electrons": "an error in a change of 1.63 eV, against a bar of 0.50 and 1.60 for predicting no change"}}, "caveats": ["The hybrid's gaps of these glasses can miss those of real films by about 2 eV either way. Silica's is 9.9 eV against a measured 8.9 (Afanas'ev and Stesmans, 2000), and MgO's barriers on GaN are 2.3 eV for holes and 0.1 for electrons, against a measured 1.2 and 2.8 (Supardan and colleagues, 2019)."], "caution": "Some of these results are doubtful; see the notes after them.", "quench_ps": 13.8, "partly_crystallised": false, "density_g_cm3": 2.545, "optical_permittivity_zz": 2.374, "gap_ev": {"r2scan": 4.681, "hse06": 5.79, "dielectric_dependent_pbe0": 8.255, "dielectric_dependent_pbe0_with_vibrations": 7.88}, "cations": {"Mg": {"anions_around": 4.667, "median_bond_angstrom": 2.028}, "Si": {"anions_around": 4.0, "median_bond_angstrom": 1.628}}, "largest_force_left_ev_angstrom": 0.029, "structure_from_learned_potential": {"lattice_angstrom": [[11.652, 0.0, 0.0], [0.0, 11.652, 0.0], [0.0, 0.0, 11.652]], "sites_fractional": [["O", 0.9485, 0.2694, 0.7585], ["O", 0.85, 0.4067, 0.1138], ["O", 0.3292, 0.9628, 0.2633], ["O", 0.8974, 0.8298, 0.867], ["O", 0.0093, 0.3372, 0.9592], ["O", 0.5514, 0.0217, 0.238], ["O", 0.1809, 0.1112, 0.0781], ["Si", 0.1172, 0.7046, 0.1352], ["Si", 0.5644, 0.129, 0.7926], ["O", 0.095, 0.9447, 0.8858], ["O", 0.7091, 0.6528, 0.2065], ["O", 0.7735, 0.0286, 0.2629], ["O", 0.63, 0.4496, 0.623], ["O", 0.5604, 0.2569, 0.5185], ["Mg", 0.639, 0.2298, 0.0269], ["O", 0.3199, 0.6414, 0.3233], ["Si", 0.2482, 0.0802, 0.4908], ["Mg", 0.3217, 0.0502, 0.7254], ["Si", 0.1485, 0.5596, 0.7575], ["Si", 0.9904, 0.3834, 0.8265], ["O", 0.2223, 0.1718, 0.391], ["Si", 0.4271, 0.484, 0.0988], ["Si", 0.426, 0.3195, 0.9092], ["Mg", 0.1983, 0.3198, 0.4696], ["Si", 0.9704, 0.9399, 0.8223], ["Si", 0.9961, 0.6829, 0.6003], ["Mg", 0.351, 0.7344, 0.6733], ["O", 0.3807, 0.5711, 0.9978], ["O", 0.3865, 0.093, 0.5182], ["Mg", 0.5718, 0.9162, 0.9776], ["Mg", 0.3755, 0.4676, 0.6536], ["Mg", 0.8245, 0.1783, 0.8238], ["O", 0.3134, 0.048, 0.8965], ["O", 0.8949, 0.504, 0.3102], ["Si", 0.0129, 0.9068, 0.2374], ["Si", 0.4291, 0.9929, 0.1719], ["Mg", 0.2563, 0.8901, 0.8828], ["O", 0.5991, 0.7388, 0.987], ["O", 0.7417, 0.8328, 0.4645], ["O", 0.5418, 0.6598, 0.3584], ["Si", 0.9115, 0.2739, 0.4749], ["O", 0.9839, 0.5705, 0.5195], ["Mg", 0.9156, 0.1204, 0.2498], ["O", 0.7813, 0.2913, 0.9482], ["O", 0.4309, 0.521, 0.4921], ["Mg", 0.208, 0.0863, 0.2469], ["O", 0.5281, 0.2182, 0.9005], ["O", 0.1057, 0.4276, 0.7597], ["O", 0.0545, 0.0297, 0.2866], ["Si", 0.4186, 0.6416, 0.4278], ["Mg", 0.5624, 0.4211, 0.4698], ["O", 0.6436, 0.5479, 0.8295], ["Mg", 0.1431, 0.9158, 0.6195], ["Mg", 0.2836, 0.8374, 0.3704], ["O", 0.8392, 0.3961, 0.5012], ["O", 0.567, 0.0003, 0.8334], ["O", 0.8677, 0.7402, 0.6138], ["O", 0.9281, 0.1819, 0.0948], ["Si", 0.669, 0.0829, 0.1915], ["O", 0.0628, 0.788, 0.5434], ["O", 0.1193, 0.8114, 0.2274], ["Mg", 0.0175, 0.1607, 0.6421], ["Si", 0.2456, 0.5269, 0.2791], ["O", 0.3437, 0.3129, 0.571], ["O", 0.6551, 0.6828, 0.6353], ["O", 0.2104, 0.9505, 0.4654], ["O", 0.3092, 0.2611, 0.9563], ["Mg", 0.7079, 0.2808, 0.607], ["Mg", 0.0371, 0.0629, 0.0131], ["O", 0.9988, 0.6764, 0.0719], ["O", 0.0415, 0.6495, 0.7293], ["O", 0.1757, 0.5895, 0.8921], ["O", 0.6784, 0.053, 0.0502], ["O", 0.4419, 0.9013, 0.0728], ["Si", 0.6053, 0.5646, 0.6963], ["O", 0.9659, 0.9402, 0.1107], ["O", 0.7938, 0.6215, 0.0105], ["Mg", 0.7761, 0.3554, 0.2632], ["O", 0.4107, 0.3988, 0.8035], ["Si", 0.8969, 0.3019, 0.0361], ["O", 0.6441, 0.4542, 0.3236], ["O", 0.2785, 0.8874, 0.7116], ["Si", 0.2984, 0.1307, 0.0069], ["O", 0.5296, 0.5522, 0.1574], ["O", 0.6735, 0.2235, 0.1911], ["O", 0.7491, 0.836, 0.1129], ["Si", 0.7473, 0.7184, 0.5409], ["O", 0.7687, 0.607, 0.4609], ["Si", 0.8767, 0.5203, 0.4434], ["O", 0.0427, 0.278, 0.5169], ["O", 0.1995, 0.4495, 0.3764], ["Mg", 0.9324, 0.6687, 0.9071], ["O", 0.3953, 0.1179, 0.1096], ["Si", 0.6089, 0.5764, 0.2693], ["O", 0.2213, 0.7393, 0.0463], ["O", 0.3288, 0.454, 0.1887], ["O", 0.6813, 0.1826, 0.7421], ["O", 0.1475, 0.5857, 0.1995], ["O", 0.901, 0.0465, 0.8911], ["O", 0.9849, 0.9746, 0.6845], ["O", 0.3783, 0.7525, 0.4986], ["Mg", 0.7614, 0.4775, 0.9203], ["Mg", 0.5068, 0.6435, 0.8837], ["Si", 0.7058, 0.7121, 0.0708], ["Mg", 0.8946, 0.5656, 0.1553], ["O", 0.8866, 0.2527, 0.3408], ["Mg", 0.8275, 0.9459, 0.0161], ["O", 0.4856, 0.3793, 0.027], ["O", 0.1855, 0.1016, 0.6186], ["Si", 0.2807, 0.6577, 0.9511], ["O", 0.9074, 0.4947, 0.8434], ["O", 0.4576, 0.1576, 0.7032], ["O", 0.9228, 0.8522, 0.3277], ["Si", 0.4397, 0.2129, 0.57], ["Mg", 0.7588, 0.8608, 0.2903], ["O", 0.8487, 0.1848, 0.5614], ["O", 0.2505, 0.5844, 0.6718], ["Mg", 0.9141, 0.8742, 0.4971], ["O", 0.4727, 0.6093, 0.7141], ["O", 0.3516, 0.7397, 0.8669]]}, "structure_after_r2scan": {"lattice_angstrom": [[12.093, 0.221, 0.053], [0.221, 11.454, 0.135], [0.053, 0.135, 11.357]], "sites_fractional": [["O", 0.9658, 0.2609, 0.765], ["O", 0.8383, 0.404, 0.1039], ["O", 0.3292, 0.9677, 0.2725], ["O", 0.9238, 0.8182, 0.8345], ["O", 0.0046, 0.3219, 0.9707], ["O", 0.5404, 0.0548, 0.2578], ["O", 0.1748, 0.1095, 0.0766], ["Si", 0.1207, 0.7037, 0.1252], ["Si", 0.5548, 0.1172, 0.797], ["O", 0.0865, 0.9655, 0.8747], ["O", 0.7062, 0.6644, 0.2015], ["O", 0.7621, 0.0324, 0.2595], ["O", 0.622, 0.4379, 0.6163], ["O", 0.5455, 0.2493, 0.5108], ["Mg", 0.6353, 0.2446, 0.0197], ["O", 0.3185, 0.6523, 0.3275], ["Si", 0.2485, 0.0791, 0.4901], ["Mg", 0.3251, 0.0371, 0.7277], ["Si", 0.1593, 0.5485, 0.759], ["Si", 0.0003, 0.3751, 0.8334], ["O", 0.216, 0.175, 0.3898], ["Si", 0.4365, 0.4798, 0.11], ["Si", 0.4191, 0.3143, 0.912], ["Mg", 0.1862, 0.3222, 0.4719], ["Si", 0.9661, 0.9454, 0.8141], ["Si", 0.0012, 0.6801, 0.5984], ["Mg", 0.3519, 0.7296, 0.6763], ["O", 0.3806, 0.5738, 0.0164], ["O", 0.3821, 0.0859, 0.5132], ["Mg", 0.5816, 0.9152, 0.9931], ["Mg", 0.3807, 0.4635, 0.6486], ["Mg", 0.8245, 0.1791, 0.7862], ["O", 0.3071, 0.0344, 0.9008], ["O", 0.9062, 0.5006, 0.2969], ["Si", 0.0093, 0.9052, 0.238], ["Si", 0.4337, 0.9997, 0.1889], ["Mg", 0.2359, 0.885, 0.8849], ["O", 0.6054, 0.736, 0.9799], ["O", 0.7461, 0.8477, 0.4779], ["O", 0.5362, 0.6645, 0.3477], ["Si", 0.9002, 0.2827, 0.4936], ["O", 0.9963, 0.5779, 0.5031], ["Mg", 0.9037, 0.1186, 0.2644], ["O", 0.7806, 0.2898, 0.9324], ["O", 0.432, 0.5181, 0.4848], ["Mg", 0.1987, 0.0822, 0.2492], ["O", 0.5193, 0.2114, 0.9021], ["O", 0.1165, 0.4161, 0.7721], ["O", 0.0478, 0.0301, 0.2856], ["Si", 0.4221, 0.6454, 0.4252], ["Mg", 0.5569, 0.4145, 0.458], ["O", 0.6447, 0.5367, 0.8271], ["Mg", 0.1402, 0.9151, 0.6203], ["Mg", 0.2877, 0.836, 0.3747], ["O", 0.8513, 0.4173, 0.5063], ["O", 0.5536, 0.9861, 0.8396], ["O", 0.8729, 0.7301, 0.618], ["O", 0.904, 0.1675, 0.0957], ["Si", 0.6553, 0.101, 0.2008], ["O", 0.0592, 0.7934, 0.5483], ["O", 0.1121, 0.8055, 0.2244], ["Mg", 0.0402, 0.1589, 0.6527], ["Si", 0.2563, 0.5323, 0.2849], ["O", 0.3364, 0.3095, 0.5699], ["O", 0.6668, 0.6678, 0.6262], ["O", 0.2072, 0.9508, 0.4652], ["O", 0.3039, 0.2566, 0.9503], ["Mg", 0.6768, 0.2698, 0.6101], ["Mg", 0.034, 0.0653, 0.011], ["O", 0.0093, 0.6664, 0.0641], ["O", 0.0509, 0.6348, 0.7261], ["O", 0.1915, 0.5807, 0.8935], ["O", 0.6617, 0.0709, 0.0572], ["O", 0.4741, 0.894, 0.1118], ["Si", 0.6071, 0.5565, 0.6906], ["O", 0.9626, 0.9376, 0.108], ["O", 0.8039, 0.629, 0.0038], ["Mg", 0.7753, 0.3605, 0.2642], ["O", 0.4099, 0.4026, 0.8064], ["Si", 0.8837, 0.2925, 0.0294], ["O", 0.6552, 0.4641, 0.3304], ["O", 0.269, 0.8791, 0.7135], ["Si", 0.2912, 0.1247, 0.0068], ["O", 0.5476, 0.5392, 0.1486], ["O", 0.669, 0.2422, 0.194], ["O", 0.7459, 0.8498, 0.0957], ["Si", 0.7583, 0.721, 0.5409], ["O", 0.7892, 0.6294, 0.4381], ["Si", 0.8902, 0.5315, 0.4312], ["O", 0.0317, 0.2689, 0.5179], ["O", 0.1971, 0.4607, 0.3824], ["Mg", 0.9419, 0.6644, 0.896], ["O", 0.3859, 0.1128, 0.1081], ["Si", 0.6133, 0.5827, 0.2633], ["O", 0.2136, 0.7523, 0.0273], ["O", 0.3548, 0.453, 0.2176], ["O", 0.668, 0.167, 0.746], ["O", 0.1767, 0.5851, 0.1805], ["O", 0.8846, 0.043, 0.883], ["O", 0.9816, 0.989, 0.6708], ["O", 0.3854, 0.7556, 0.5021], ["Mg", 0.7701, 0.4814, 0.9164], ["Mg", 0.5119, 0.6443, 0.8822], ["Si", 0.7126, 0.7203, 0.0612], ["Mg", 0.903, 0.5581, 0.1384], ["O", 0.8671, 0.2483, 0.3604], ["Mg", 0.8176, 0.9938, 0.044], ["O", 0.477, 0.3684, 0.0329], ["O", 0.1941, 0.1019, 0.6236], ["Si", 0.2867, 0.6551, 0.9507], ["O", 0.9174, 0.4896, 0.8455], ["O", 0.4525, 0.148, 0.7023], ["O", 0.9201, 0.8588, 0.3334], ["Si", 0.4303, 0.206, 0.5662], ["Mg", 0.7611, 0.8609, 0.2959], ["O", 0.8301, 0.2089, 0.5912], ["O", 0.256, 0.5768, 0.6693], ["Mg", 0.9133, 0.8862, 0.5133], ["O", 0.4805, 0.6087, 0.7069], ["O", 0.359, 0.7329, 0.8642]]}, "notes_on_the_results": {"known_limit": "Against 12 measured cases on GaN and SiC, ten of this method's conduction edges were within about 0.8 eV, as often high as low. MgO's was about 3 eV too low, and that of an oxide of Al and Ti 1.5 eV too high. So a change in the barrier for electrons between insulators was no better than predicting none. "}, "run_times": ["r²SCAN and HSE06 on the channel's crystal in our DFT code (8 atoms): 8 s on 16 vCPUs (Intel Xeon).", "melt, quench and vibrations of the glass with PET-MAD, 6 runs (120 atoms): 3,242 to 4,259 s each on 4 vCPUs (AMD EPYC).", "r²SCAN relaxation of the glass in our DFT code, 6 runs (120 atoms): 161 to 710 s each on 16 vCPUs (Intel Xeon).", "levels of the glass in our DFT code, once with HSE06 and twice with dielectric-dependent PBE0, 6 runs (120 atoms): 285 to 844 s each on 16 vCPUs (AMD EPYC, Intel Xeon).", "melt and quench of the insulator on the channel with PET-MAD, 10 runs (295 atoms): 718 to 3,267 s each on 16 vCPUs (AMD EPYC, Intel Xeon).", "r²SCAN relaxation of the stack in our DFT code, 10 runs (391 atoms): 131 to 776 s each on 16 vCPUs (AMD EPYC, Intel Xeon)."]}